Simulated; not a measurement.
{"formula": "Y2ScMgN", "space_group": "P4/mmm", "property": "Bader charges", "method": {"name": "r²SCAN, with Bader's analysis of the density", "program": "our DFT code", "known_error": "In our tests on over 100 crystals, our DFT code's and VASP's mean charges of an element differed by 0.01 e in the median, and by about 0.3 e at most, in perchlorates, where our DFT code's match a calculation with all the electrons."}, "notes": ["A Bader charge is not an oxidation state: in a salt it's usually smaller, and in an alloy it also counts how the atoms share the space.", "Our own script averages the atoms' charges, and gives any maximum of the density on a bond between two like atoms of a non-metal or metalloid to those atoms.", "Electrons between the atoms, as in an electride, count as an atom's unless the density has a maximum there."], "structure": {"cell": {"a": 4.956, "c": 4.394}, "sites": [["Y", "2e", 0, 0.5, 0.5], ["Sc", "1a", 0, 0, 0], ["Mg", "1c", 0.5, 0.5, 0], ["N", "1b", 0, 0, 0.5]], "relaxed_in": "r²SCAN", "starting_structure": "a calculated one from the Alexandria database"}, "values": {"mean_charges_e": {"Y": 1.24, "Sc": 1.0, "Mg": -1.39, "N": -2.1}, "mean_basin_volumes_Å3": {"Y": 20.1, "Sc": 17.4, "Mg": 33.5, "N": 16.7}}, "ground_state": {"method": "r²SCAN", "program": "our DFT code", "energy_above_hull_meV_per_atom": 61, "magnetic_order": "none"}, "run_times": {"this_property": ["Our DFT code, r²SCAN single point with Bader charges (5 atoms, 784 k-points): 16 s on 4 vCPUs (AMD EPYC)."]}}